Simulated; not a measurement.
{"formula": "LiFe(CO3)(SO4)", "space_group": "P2_1", "property": "relaxed structure and formation energy", "method": {"name": "r²SCAN+U (U = 2.5 eV on Fe)", "program": "dft", "known_error": "On oxides and halides with a U in our tests, it missed measured formation enthalpies by 0.03 eV per atom and volumes by 1% on average. Its competing phases and elements may have used any of our builds. Put on one zero, their energies agreed within 0.13 meV per atom in nine of ten, but about one magnetic run in fifty ended in another state."}, "notes": ["A learned potential took the relaxation's first steps, and DFT finished it. No distortion of lower symmetry was looked for, except any that an order of spins or orbitals brings, so the crystal may be unstable against one.", "The hull is built from a list of measured and predicted phases of these elements, in the same method. Most of those were relaxed by a learned potential and then loosely by DFT, which in a few left the potential's cell as it was.", "The energies of the metals with a U, and of O₂, F₂ and Cl₂, each have a shift that is fitted to measured formation enthalpies.", "A label such as O1 counts that element's sites, in the structure's order.", "Its gap is called direct or indirect in the zone of the magnetic cell, which is twice as large as the crystal's primitive cell and folds its bands.", "In our tests on oxides, the gap in r²SCAN with a U missed measured ones by 0.5 eV on average, and was about as often too wide as too narrow.", "r²SCAN+U can choose the wrong magnetic order, or give one to a crystal that really has none."], "structure": {"cell": {"a": 5.287, "b": 6.369, "c": 9.453, "beta": 92.51}, "sites": [["Li", "2a", 0.2429, 0, 0.1135], ["Fe", "2a", 0.2824, 0.6245, 0.6503], ["C", "2a", 0.2319, 0.6762, 0.9025], ["S", "2a", 0.2278, 0.1258, 0.561], ["O", "2a", 0.0468, 0.6282, 0.4783], ["O", "2a", 0.0441, 0.6354, 0.81], ["O", "2a", 0.2011, 0.7403, 0.0232], ["O", "2a", 0.2909, 0.9413, 0.6482], ["O", "2a", 0.2932, 0.3108, 0.6487], ["O", "2a", 0.3687, 0.1252, 0.4298], ["O", "2a", 0.4515, 0.6457, 0.8467]], "relaxed_in": "r²SCAN+U (U = 2.5 eV on Fe)", "before_relaxation": {"source": "a calculated one from the Alexandria database", "space_group": "P2_1", "cell": {"a": 5.366, "b": 6.43, "c": 9.585, "beta": 92.47}, "sites": [["Li", "2a", 0.2425, 0, 0.1144], ["Fe", "2a", 0.2794, 0.6268, 0.6502], ["C", "2a", 0.2361, 0.6759, 0.9026], ["S", "2a", 0.2303, 0.1279, 0.5614], ["O", "2a", 0.0398, 0.6302, 0.4826], ["O", "2a", 0.0465, 0.6366, 0.812], ["O", "2a", 0.2099, 0.7377, 0.0239], ["O", "2a", 0.2871, 0.9441, 0.649], ["O", "2a", 0.2894, 0.3123, 0.6496], ["O", "2a", 0.3786, 0.1274, 0.4343], ["O", "2a", 0.4526, 0.6465, 0.8442]]}}, "values": {"formation_energy_eV_per_atom": -1.69, "energy_above_hull_meV_per_atom": 64, "band_gap_eV": 2.19, "gap_is_direct": true, "least_direct_gap_eV": 2.19, "density_g_per_cm3": 2.29, "volume_Å3_per_atom": 14.45, "magnetic_order": "antiferromagnetic", "kind_of_order_is_decided_in_this_method": true, "net_moment_μB_per_formula_unit": 0.0, "dimensions_of_bonding": 3, "is_polar": true, "nearest_neighbours_Å": {"C–O": 1.23, "S–O": 1.46, "Li–O": 1.87, "Fe–O": 2.0}, "neighbours": {"Li": "3 O (1 at 1.87, 1 at 1.89 and 1 at 1.91 Å) [LiO₃ trigonal plane]", "Fe": "6 O at 2.00 to 2.03 Å [FeO₆ octahedron, angles 65 to 104°]", "C": "3 O (1 at 1.23, 1 at 1.31 and 1 at 1.32 Å)", "S": "4 O (1 at 1.46, 2 at 1.47 and 1 at 1.48 Å)", "O1, O4, O5 and O6": "1 S at 1.46 to 1.48 Å and 1 Fe at 2.00 to 2.02 Å (S–O–Fe 140 to 145°)", "O2 and O7": "1 C at 1.31 to 1.32 Å, 1 Li at 1.89 to 1.91 Å and 1 Fe at 2.01 to 2.03 Å", "O3": "1 C at 1.23 Å and 1 Li at 1.87 Å"}, "shortest_distances_of_other_pairs_Å": {"Li–Fe": 3.38}, "lowest_mixture_of_other_formulas": [{"formula": "LiFe(CO3)2", "space_group": "R-3", "share_of_atoms": 0.455, "formation_energy_eV_per_atom": -1.751, "structure_is_from": "the Materials Project"}, {"formula": "Fe2(SO4)3", "space_group": "R-3", "share_of_atoms": 0.386, "formation_energy_eV_per_atom": -1.604, "structure_is_from": "the Materials Project"}, {"formula": "Li2SO4", "space_group": "P2_1/c", "share_of_atoms": 0.159, "formation_energy_eV_per_atom": -2.128, "structure_is_from": "the Materials Project"}], "energy_above_that_mixture_meV_per_atom": 64}, "notes_on_the_results": {"notes": ["Through its 3 O, Li shares corners with 2 Fe and 3 C. Through its 6 O, Fe shares an edge with 1 C, and corners with 2 Li and 4 S. Through its 3 O, C shares an edge with 1 Fe, and corners with 3 Li. Through its 4 O, S shares corners with 4 Fe.", "The formation energy is relative to bcc Li, Fe's fitted energy, graphite, orthorhombic S₈ and O₂'s fitted energy.", "No other structure of this formula was found to lie lower.", "Occupations of the d shells' natural orbitals, out of 1 for each spin, with U = 2.5 eV on Fe: Fe, majority 1.00 × 2, 0.99 × 3 and minority 0.30, 0.20, 0.09 × 2, 0.06."]}, "run_times": {"relaxation_and_ground_state": ["The learned potential PET-OMat, first guess at the structure, which DFT may not use (22 atoms): 10 s on 4 vCPUs (Intel Xeon).", "r²SCAN+U single point, 8 runs (22 atoms): from 12 s (30 k-points, light settings) to 35 s (36 k-points, spin-polarised, light settings) on 4 vCPUs, summing to 4.0 min.", "r²SCAN+U single point, 13 runs (spin-polarised): from 7 s (22 atoms, 40 k-points, light settings) to 2.4 min (44 atoms, 60 k-points) on 16 vCPUs, summing to 6.0 min.", "r²SCAN+U relaxation (22 atoms, 36 k-points, spin-polarised, 7 steps): 47 s on 16 vCPUs (Intel Xeon).", "r²SCAN+U single point with band energies, 2 runs (44 atoms, 60 k-points, spin-polarised): 75 s (bands at 69 k-points) and 4.5 min (bands at 81 k-points) on 16 vCPUs.", "Together these used 3.6 vCPU-hours."]}}